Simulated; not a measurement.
{"formula": "Rh4Cu5", "space_group": "I4/mmm", "property": "Bader charges", "method": {"name": "r²SCAN, with Bader's analysis of the density", "program": "our DFT code", "known_error": "In our tests on over 100 crystals, our DFT code's and VASP's mean charges of an element differed by 0.01 e in the median, and by about 0.3 e at most, in perchlorates, where our DFT code's match a calculation with all the electrons."}, "notes": ["A Bader charge is not an oxidation state: in a salt it's usually smaller, and in an alloy it also counts how the atoms share the space.", "Our own script averages the atoms' charges, and gives any maximum of the density on a bond between two like atoms of a non-metal or metalloid to those atoms.", "Electrons between the atoms, as in an electride, count as an atom's unless the density has a maximum there."], "caution": "The crystal's structure or ground state is in some doubt; see the notes after the results.", "values": {"mean_charges_e": {"Rh": -0.18, "Cu": 0.14}, "mean_basin_volumes_Å3": {"Rh": 14.7, "Cu": 11.0}}, "structure": {"cell": {"a": 7.751, "c": 3.779}, "sites": [["Rh", "8i", 0.331, 0, 0], ["Cu", "2a", 0, 0, 0], ["Cu", "8h", 0.3363, 0.3363, 0]], "relaxed_in": "r²SCAN", "starting_structure": "a calculated one from the Alexandria database"}, "ground_state": {"method": "r²SCAN", "program": "our DFT code", "energy_above_hull_meV_per_atom": 68, "magnetic_order": "ferromagnetic", "kind_of_order_is_decided_in_this_method": false}, "notes_on_the_results": {"notes": ["The remaining notes are on the crystal's structure and ground state.", "The magnetic order is undecided, since the lowest states are too close to rank with confidence. DFT often gives a metal weak moments that the real one lacks, so this one's may not be real."]}, "run_times": {"this_property": ["Our DFT code, r²SCAN single point with Bader charges (9 atoms, 1,029 k-points, spin-polarised): 30 s on 16 vCPUs (AMD EPYC)."]}}